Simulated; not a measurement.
{"what": "Modifying a surface, as before an etch: added F, on bare Si₀.₅Ge₀.₅(100), with buckled dimers (p(2×2))", "coverage": "4 F atoms in the cell, which is 3.3 per nm², or 1/2 for each (1×1) cell of the unreconstructed face", "series": "The coverage changes, through 2, 4, 6, 8, 10, 12, 16 and 20 in the cell.", "method": "Plane-wave PAW DFT in our DFT code, with a smooth cutoff centred on 570 eV, a Γ-centred 3×3 mesh, a dipole correction, and Gaussian smearing of 0.02 eV, extrapolated to zero. Slabs and gases were relaxed in r²SCAN+rVV10. RPBE, rev-vdW-DF2 and HSE06 are single points on the r²SCAN+rVV10 structures and lattice, and of those only rev-vdW-DF2 has dispersion. The cell keeps the untreated lattice, so a modified layer can be strained. Energies have no zero-point, thermal or spin–orbit terms, and none is a barrier. Each slab's energy had a search for lower electronic states, spin-polarised ones included (a lighter one in HSE06). Each gas is the lowest of a few shapes, in each functional's own lowest spin, which needn't be the measured ground state.", "starting_surface": "Ge₂₈H₁₆Si₂₈, over 122.5 Å². The slab was cut from the bulk crystal, with 7 atomic layers and an H-capped back. The lowest 2 layers and their H are held. The alloy is one random arrangement, with each layer half Ge and every dimer Si–Ge, whereas Ge gathers at a real face.", "search": "Basin hopping with short anneals, on the learned potentials PET-MAD-XS and PET-MAD-S (1.6), which have no spin, tried 3,885 structures, with the added atoms on the surface, in its bonds and beneath it. The surface's own atoms could move, but none was added or lost. A structure didn't count if a molecule had come off, if two like added atoms had bonded, if one lay among the held atoms, or if it stood over 6 Å above the starting top. Nor did a plain overlayer beneath which Si and Ge had changed places, though in r²SCAN+rVV10 two such exchanges together lowered the bare face's mean reaction energies with H, F, Cl and Br by 1 to 14% (0.06 to 0.77 eV a cell). DFT calculated 16 of them and relaxed 4, with PET-MAD-S choosing the optimiser's steps. The lowest in this cell needn't be the real surface's form, nor one that it can reach.", "known_errors": "This kind's check against measurements passed for structures, and missed for energies and levels. In r²SCAN+rVV10, 25 bond lengths of adatoms on metals, Si and Ge were off by a mean 1.3% (0.03 Å), and the commonest site was right in all 30 layers, though for I on Ni(100) the lowest structure was a rebuilt one, and not the measured overlayer. It overbound H, O, Cl and I on metals by a mean 12% of the bond to the free atom (0.41 eV in 14 cases, against a mark of 8%), and by 28% in the four with a halogen. On those 14, rev-vdW-DF2 erred by 12% and RPBE by 5%. They take the lowest calculated coverage, which can be below the measured one. In r²SCAN+rVV10, eight changes of a work function, ionisation energy or electron affinity were off by a mean 38% (0.51 eV, against a mark of 25%), and 11 of 12 measured signs were right. The largest error was 87% (2.6 eV), for O on diamond, where the search found a rebuilt layer that the real surface needn't have. No binding energy was checked on a semiconductor. Against nine measured enthalpies of reactions among main-group gases, the bare electronic energies were off by a mean 2% (0.16 eV) in r²SCAN+rVV10, 8% in RPBE, 5% in rev-vdW-DF2 and 2% in HSE06. Against four of tungsten's fluorides, which also lack spin–orbit coupling, r²SCAN+rVV10 overbound by a mean 7% (0.9 eV). Removal energies haven't been checked against measurements, and aren't etch rates. They can jump by several eV between coverages, with how well the hole heals. Of about 1,600 whose remaining atoms another calculation also reached, a fifth were over 10% lower with the rest in its lowest known form. RPBE's removal energies can be far below the others'. In one test each on Si, TiN and HfO₂, relaxing the slabs in RPBE at its own volume raised them by 1, 5 and 19% (up to 0.65 eV), which closed under a fifth of that difference. A second search, twice as hard and from another seed, ended over 0.05 eV a cell above or below the first in 3 of 78 plain overlayers, and in 33 of 76 rebuilt layers. Those 33 differed by a median 3% of the mean reaction energy (0.04 eV), and four by over 10%. On the same structures and one k-point, VASP differed from our DFT code by a mean 0.7% in both 173 reaction energies (0.01 eV) and 100 removal energies (0.03 eV).", "lowest_structure_in_r²SCAN+rVV10": "The added atoms lie on the surface, and break none of its back bonds.", "reaction_energies_eV (negative is downhill)": [{"reaction": "1/2 F₂(g) → F(surface)", "mean_from_the_starting_surface": {"r²SCAN+rVV10": -4.67, "RPBE": -4.17, "rev-vdW-DF2": -4.39, "HSE06": -4.57}, "methods_on_its_sign": "they agree", "mean_from_2_to_4_in_the_cell": {"r²SCAN+rVV10": -4.72, "RPBE": -4.23, "rev-vdW-DF2": -4.45, "HSE06": -4.62}}, {"reaction": "F(g) → F(surface)", "mean_from_the_starting_surface": {"r²SCAN+rVV10": -5.54, "RPBE": -5.15, "rev-vdW-DF2": -5.57, "HSE06": -5.34}, "methods_on_its_sign": "they agree"}, {"reaction": "HF(g) → F(surface) + 1/2 H₂(g)", "mean_from_the_starting_surface": {"r²SCAN+rVV10": -1.86, "RPBE": -1.47, "rev-vdW-DF2": -1.68, "HSE06": -1.66}, "methods_on_its_sign": "they agree"}], "taking_off_an_atom": {"about": "The energy to take one atom of the surface into the gas, alone or with ligands from within 5 Å. PET-MAD-S ranked up to 12 unlike atoms that have enough within that reach, mostly with only their own and the nearest others, and DFT relaxed what the easiest of those left behind. That had no further search, so each value is an upper bound on its reaction's energy in this cell. A lone atom was taken from a modified site. Bonds and moves are net changes, since a like atom can drop into the hole. Only these products were tried.", "from_this_surface": [{"leaves_as": "SiF(g)", "its_unpaired_electrons_in_r²SCAN+rVV10": 1, "energy_eV": {"r²SCAN+rVV10": 4.83, "RPBE": 3.74, "rev-vdW-DF2": 4.16, "HSE06": 4.6}, "methods_on_the_sign": "they agree", "bonds_cut": {"Ge–Si": 3}, "its_ligands": "It had 1 of its 1 ligand already.", "atoms_tried": 10, "largest_move_of_the_rest_Å": 0.62, "doubts": ["Some of these results are doubtful; see the notes after them."], "with_the_rest_in_its_lowest_known_form": {"about": "Another calculation reached a lower structure of the remaining atoms, by taking SiF₃ off the surface with added F (6 in the cell), in another structure of that surface. Getting there from this one may take several hops, which weren't calculated.", "energy_eV": {"r²SCAN+rVV10": 4.52, "RPBE": 3.61, "rev-vdW-DF2": 4.02, "HSE06": 4.4}}, "notes_on_the_results": {"doubts": ["It has little or no gap in r²SCAN+rVV10, and the mesh was chosen for a slab with one."]}}, {"leaves_as": "GeF₄(g)", "its_unpaired_electrons_in_r²SCAN+rVV10": 0, "energy_eV": {"r²SCAN+rVV10": 7.97, "RPBE": 6.59, "rev-vdW-DF2": 7.37, "HSE06": 7.66}, "methods_on_the_sign": "they agree", "bonds_cut": {"Ge–Ge": 1, "Ge–Si": 2, "Si–F": 4}, "net_bonds_gained_by_the_rest": {"Ge–Si": 2}, "its_ligands": "It had none of its 4 ligands, and took 4 from other atoms.", "atoms_tried": 2, "largest_move_of_the_rest_Å": 0.98, "with_the_rest_in_its_lowest_known_form": {"about": "Another calculation reached a lower structure of the remaining atoms, by taking GeO off the surface with added O (1 in the cell). Getting there from this one may take several hops, which weren't calculated.", "energy_eV": {"r²SCAN+rVV10": 7.63, "RPBE": 6.09, "rev-vdW-DF2": 6.93, "HSE06": 7.28}}}], "from_the_starting_surface": [{"leaves_as": "Si(g)", "its_unpaired_electrons_in_r²SCAN+rVV10": 2, "energy_eV": {"r²SCAN+rVV10": 5.72, "RPBE": 4.77, "rev-vdW-DF2": 5.21, "HSE06": 5.53}, "methods_on_the_sign": "they agree", "bonds_cut": {"Ge–Si": 3}, "atoms_tried": 8, "largest_move_of_the_rest_Å": 0.72}, {"leaves_as": "Ge(g)", "its_unpaired_electrons_in_r²SCAN+rVV10": 2, "energy_eV": {"r²SCAN+rVV10": 5.24, "RPBE": 4.19, "rev-vdW-DF2": 4.74, "HSE06": 4.98}, "methods_on_the_sign": "they agree", "bonds_cut": {"Ge–Ge": 3, "Ge–Si": 1}, "net_bonds_gained_by_the_rest": {"Ge–Si": 1}, "atoms_tried": 8, "largest_move_of_the_rest_Å": 2.6}]}, "the_modified_layer": {"about": "All in r²SCAN+rVV10, as means over each group. For the surface's own atoms, two numbers are the values before and after the modification. Bonds are judged by distance. A back bond joins two of the starting surface's atoms, other than H and terminal groups, and counts as broken once it's 25% longer or another atom has gone into it. ICOHP (more negative for a stronger covalent bond, and not a bond energy) and the bond order ICOBI come from our DFT code's own, still provisional projection, and compare only between bonds of the same elements. Bader's charges are left out where their basins are in doubt. Löwdin's depend on the projection, and show only trends.", "added_atoms": [{"atoms": "4 F, bonded to 1 Si", "height_over_those_Å": 1.49, "Bader_charge_e": -0.88, "Löwdin_charge_e": -0.47, "F–Si": {"length_Å": 1.608, "ICOHP_eV": -8.0, "ICOBI": 0.66}}], "lowest_and_highest_added_atom_over_the_starting_top_Å": [0.99, 1.05], "mean_distance_to_the_nearest_like_added_atom_Å": {"F": 5.07}, "the_surface's_atoms": [{"atoms": "4 Si, bonded to 1 F of the added atoms", "rise_Å": 0.43, "Bader_charge_e": [0.03, 0.99], "change_of_Löwdin_charge_e": 0.48, "back_bonds_an_atom": {"before": 3.0, "kept": 3.0}, "kept_back_bonds": {"to": "Ge, Si", "length_Å": [2.382, 2.421], "ICOHP_eV": [-5.56, -5.23], "ICOBI": [0.984, 0.854]}}], "broken_back_bonds_in_the_cell": 0}, "levels_eV": {"about": "The edges are the highest filled and lowest empty levels on the mesh, from the vacuum over the top face. The whole slab's are often states of its untreated back, so the upper half's take only levels with a third or more of their weight above about the starting slab's middle, and can jump by 1 eV or more as a level crosses that share. They are a thin slab's, which may be surface states, and aren't the bulk's ionisation energy or electron affinity.", "edges": {"r²SCAN+rVV10": {"before": {"whole_slab": [-5.28, -4.82], "upper_half": [-5.28, -4.82]}, "after": {"whole_slab": [-5.92, -5.37], "upper_half": [-5.92, -5.37]}}, "HSE06": {"before": {"whole_slab": [-5.42, -4.61], "upper_half": [-5.42, -4.61]}, "after": {"whole_slab": [-6.09, -5.21], "upper_half": [-6.09, -5.21]}}}, "rise_of_the_vacuum_level_over_the_held_atoms'_potential": {"r²SCAN+rVV10": 0.71, "RPBE": 0.71, "rev-vdW-DF2": 0.74, "HSE06": 0.76}}, "other_structures": {"others_that_r²SCAN+rVV10_relaxed_to_within_0.01_to_0.2_eV_a_cell": 0, "some_with_other_sites_or_bonds (which needn't be the next lowest)": [{"r²SCAN+rVV10_energy_above_this_one_eV_a_cell": 0.59, "added_atoms": "4 F bonded to 1 Si. Broken bonds of the surface's own: 2. New ones: 2."}]}, "structure": {"about": "Relaxed in r²SCAN+rVV10, in Cartesian Å, and without its 48 deepest atoms.", "cell": [[11.067, 0.0, 0.0], [0.0, 11.067, 0.0], [0.0, 0.0, 29.0]], "added": ["F 10.79 5.62 12.59", "F 5.74 5.46 12.57", "F 5.27 11.05 12.56", "F 0.18 10.97 12.53"], "others": ["Ge 3.02 2.30 11.59", "Ge 8.57 7.93 11.55", "Si 10.27 6.17 11.16", "Si 4.74 0.55 11.15", "Si 5.92 5.16 11.00", "Si 0.36 10.67 10.96", "Ge 7.58 3.36 10.70", "Ge 2.07 8.90 10.67", "Ge 4.07 3.99 10.03", "Si 9.62 9.52 9.99", "Ge 6.72 1.25 9.95", "Ge 1.19 6.81 9.94", "Si 7.02 6.94 9.89", "Si 1.49 1.38 9.87", "Ge 9.65 4.24 9.83", "Si 4.09 9.77 9.79", "Si 5.54 8.29 8.62", "Ge 8.33 11.01 8.61", "Ge 2.72 5.44 8.59", "Si 0.04 2.75 8.56", "Ge 5.53 2.87 8.42", "Ge 11.05 8.42 8.42", "Si 8.23 5.59 8.38", "Si 2.72 0.04 8.37"]}, "beyond_DFT": {"method": "The RPA is exact exchange and the random-phase approximation's correlation on PBEsol's orbitals, in our DFT code, as single points without spin on the r²SCAN+rVV10 structures, and rSE adds renormalised single excitations. The slabs have one shifted k-point, or 2×2 where that needed a large correction, and 10 Å or more of vacuum, and the response a cutoff of 200 eV, with our DFT code's own corrections for the mesh and that cutoff. A 2×2 mesh moved three such energies by at most 2%, and six with large corrections by 1 to 22% (about 0.02 eV at most). 400 eV moved three on Si(100) by about 1%. These values haven't been checked against measurements.", "k_mesh": "1×1", "reaction": "1/2 F₂(g) → F(surface)", "mean_from_the_starting_surface_eV": {"RPA": -4.45, "RPA+rSE": -4.62}}, "run_times": ["r²SCAN+rVV10 relaxation of the starting surface in our DFT code, with other functionals' single points (72 atoms): 2,432 s on 16 vCPUs (Intel Xeon).", "r²SCAN+rVV10 relaxations of a gas in our DFT code, with other functionals' single points, 8 runs (1 to 5 atoms): 29 to 1,851 s each on 8 vCPUs (AMD EPYC).", "relaxations with the treatment undone, on the learned potential PET-MAD-S (1.6): 43 s on 16 vCPUs (AMD EPYC 9755).", "r²SCAN+rVV10 relaxations of the surfaces that products leave behind, in our DFT code, with other functionals' single points, 2 runs (71 atoms): 6,464 to 17,940 s each on 16 vCPUs (AMD EPYC, AMD EPYC 9755).", "HSE06 single points in our DFT code, from r²SCAN+rVV10's states, 2 runs (71 to 76 atoms): 4,249 to 6,793 s each on 32 vCPUs (AMD EPYC 9755, Intel Xeon).", "basin hopping on the learned potentials PET-MAD-XS and PET-MAD-S (1.6), 2 runs (76 atoms): 686 to 859 s each on 16 vCPUs (AMD EPYC).", "r²SCAN+rVV10 relaxations of a coverage's candidates in our DFT code, with other functionals' single points (76 atoms): 3,775 s on 16 vCPUs (Intel Xeon 6975P-C).", "a look for atoms to remove, on the learned potential PET-MAD-S (1.6): 45 s on 16 vCPUs (AMD EPYC 9755).", "the RPA on PBEsol's orbitals, in our DFT code, 3 runs (2 to 76 atoms): 12 to 55 s each on one H100."]}